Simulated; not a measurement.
{"formula": "K3Cu2CrCl9", "space_group": "P-3m1", "property": "relaxed structure and formation energy", "method": {"name": "r²SCAN+U (U = 1 eV on Cr)", "program": "dft", "known_error": "On oxides and halides with a U in our tests, it missed measured formation enthalpies by 0.03 eV per atom and volumes by 1% on average. Its competing phases and elements may have used any of our builds. Put on one zero, their energies agreed within 0.13 meV per atom in nine of ten, but about one magnetic run in fifty ended in another state."}, "notes": ["A learned potential took the relaxation's first steps, and DFT finished it. No distortion of lower symmetry was looked for, except any that an order of spins or orbitals brings, so the crystal may be unstable against one.", "The hull is built from a list of measured and predicted phases of these elements, in the same method. Most of those were relaxed by a learned potential and then loosely by DFT, which in a few left the potential's cell as it was.", "The energies of the metals with a U, and of O₂, F₂ and Cl₂, each have a shift that is fitted to measured formation enthalpies.", "The states at the Fermi level are averaged over about 0.1 eV.", "A label such as K1 counts that element's sites, in the structure's order.", "The formation energy is relative to bcc K, fcc Cu, Cr's fitted energy and Cl₂'s fitted energy.", "Our list of phases has no other structure of this formula, so none was compared.", "r²SCAN binds monovalent Cu in halides too weakly against divalent Cu and the metal, by 0.3 to 0.5 eV for each Cu atom in our tests against measurement. So it makes the real CuCl, CuBr and CuI unstable, and halides with less Cu too stable.", "r²SCAN+U can choose the wrong magnetic order, or give one to a crystal that really has none."], "caution": "Some of these results are doubtful; see the notes after them.", "values": {"formation_energy_eV_per_atom": -1.503, "energy_above_hull_meV_per_atom": 27, "band_gap_eV": 0.0, "states_at_fermi_level_per_eV_per_atom": 0.16, "unenhanced_sommerfeld_coefficient_mJ_per_K2_per_mol_of_atoms": 0.38, "density_g_per_cm3": 2.97, "volume_Å3_per_atom": 22.95, "magnetic_order": "ferromagnetic", "kind_of_order_is_decided_in_this_method": true, "net_moment_μB_per_formula_unit": 4.0, "dimensions_of_bonding": 3, "is_polar": false, "nearest_neighbours_Å": {"Cu–Cl": 2.36, "Cr–Cl": 2.37, "K–Cl": 3.4}, "neighbours": {"K1": "12 Cl (6 at 3.43 and 6 at 3.45 Å) [KCl₁₂ cuboctahedron]", "K2": "12 Cl (3 at 3.40, 6 at 3.43 and 3 at 3.47 Å) [KCl₁₂ cuboctahedron]", "Cu": "6 Cl (3 at 2.36 and 3 at 2.56 Å) [CuCl₆ octahedron, angles 86 to 93°]", "Cr": "6 Cl at 2.37 Å [CrCl₆ octahedron]", "Cl1": "2 Cu at 2.36 Å (180° apart) and 4 K (2 at 3.40 and 2 at 3.43 Å)", "Cl2": "1 Cr at 2.37 Å, 1 Cu at 2.56 Å (Cr–Cl–Cu 177°) and 4 K (2 at 3.43, 1 at 3.45 and 1 at 3.47 Å)"}, "lowest_mixture_of_other_formulas": [{"formula": "K3CrCl6", "space_group": "P2_1/c", "share_of_atoms": 0.667, "formation_energy_eV_per_atom": -1.947, "structure_is_by_analogy": true}, {"formula": "Cu3Cl4", "space_group": "I-42m", "share_of_atoms": 0.233, "formation_energy_eV_per_atom": -0.68, "structure_is_from": "OQMD"}, {"formula": "CuCl2", "space_group": "C2/m", "share_of_atoms": 0.1, "formation_energy_eV_per_atom": -0.739, "structure_is_from": "the Materials Project"}], "energy_above_that_mixture_meV_per_atom": 27}, "structure": {"cell": {"a": 6.865, "c": 8.434}, "sites": [["K", "1a", 0, 0, 0], ["K", "2d", "1/3", "2/3", 0.3278], ["Cu", "2d", "1/3", "2/3", 0.8488], ["Cr", "1b", 0, 0, 0.5], ["Cl", "3e", 0.5, 0, 0], ["Cl", "6i", 0.1635, 0.8365, 0.6618]], "relaxed_in": "r²SCAN+U (U = 1 eV on Cr)", "before_relaxation": {"source": "a calculated one from the Alexandria database", "space_group": "P-3m1", "cell": {"a": 6.932, "c": 8.514}, "sites": [["K", "1a", 0, 0, 0], ["K", "2d", "1/3", "2/3", 0.3305], ["Cu", "2d", "1/3", "2/3", 0.8492], ["Cr", "1b", 0, 0, 0.5], ["Cl", "3e", 0.5, 0, 0], ["Cl", "6i", 0.1625, 0.8375, 0.661]]}}, "notes_on_the_results": {"notes": ["Through its 6 Cl, Cu shares corners with 3 Cu (Cu–Cl–Cu 180°) and 3 Cr. Through its 6 Cl, Cr shares corners with 6 Cu. That count leaves out K.", "The Cr ions lie on a symmetry axis and, by a rough count from the net moment, may have their d level partly filled. Uniform strains that split it led to no clearly lower state, but no run started from a Jahn–Teller distortion that alternates from ion to ion. So r²SCAN+U could have missed a gap that needs such a distortion, or an order of the orbitals or charges.", "Occupations of the d shells' natural orbitals, out of 1 for each spin, with U = 1 eV on Cr: Cr, majority 0.99 × 3, 0.40 × 2 and minority 0.24 × 2, 0.08 × 3.", "The electrons with a U may settle in several states, and this is the lowest that a search found in this cell.", "Its Fermi level lies about 0.2 eV below a gap of about 0.4 eV, with 1 hole between them for every 15 atoms.", "The crystal comes out as a metal with its U, which suits insulators: a U favours moments, and an order of charges or orbitals that would open a gap can be missed."]}, "run_times": {"relaxation_and_ground_state": ["The learned potential PET-OMat, first guess at the structure, which DFT may not use (15 atoms): 11 s on 4 vCPUs (AMD EPYC).", "r²SCAN+U single point, 18 runs (15 atoms, spin-polarised): from 14 s (18 k-points, light settings) to 40 s (36 k-points) on 4 vCPUs (Intel Xeon), summing to 8.4 min.", "r²SCAN+U single point, 17 runs (spin-polarised): from 12 s (30 atoms, 36 k-points, light settings) to 1.7 min (30 atoms, 135 k-points) on 16 vCPUs (Intel Xeon), summing to 8.4 min.", "r²SCAN+U search for the lowest filling of the orbitals, 3 runs (9 k-points, spin-polarised, light settings): from 19 s (15 atoms) to 4.1 min (30 atoms) on 4 vCPUs (Intel Xeon), summing to 4.8 min.", "r²SCAN+U relaxation, 3 runs (spin-polarised): from 27 s (15 atoms, 144 k-points, 5 steps) to 2.3 min (30 atoms, 72 k-points, 8 steps) on 16 vCPUs (Intel Xeon), summing to 4.4 min.", "r²SCAN+U single point (15 atoms, 72 k-points, light settings): 26 s on 4 vCPUs (Intel Xeon).", "r²SCAN+U single point with band energies, 3 runs (15 atoms, 288 k-points, spin-polarised): from 24 s (bands at 23 k-points) to 68 s (bands at 104 k-points) on 16 vCPUs (Intel Xeon), summing to 2.0 min.", "Together these used 4.9 vCPU-hours."]}}